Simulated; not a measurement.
{"title": "A matched pair for the selective deposition of Mo: Mo(PhEt)₂, with no inhibitor, on Mo(110) and on TiO₂", "precursor": "Mo(PhEt)₂ [bis(ethylbenzene)molybdenum]", "co-reactant": "H₂ [hydrogen]", "series": ["Selective deposition: each precursor, with no inhibitor, on two surfaces. The first is bare Mo(110), and the second is amorphous TiO₂ with 4.1 OH per nm²", "Selective deposition: Mo(PhEt)₂ [bis(ethylbenzene)molybdenum], with no inhibitor, on two surfaces. The first is bare Mo(110), and the second is each member in turn"], "method": "Plane-wave PAW DFT, on periodic slabs. Learned potentials quenched any glass and proposed the poses and paths, and r²SCAN+rVV10 refined the lowest, so it gives the structures, bond lengths and charges. The other functionals' energies are single points on those structures, with hybrids only where the slab has a gap. A lower pose or path may exist, and only a few sorts of first reaction were searched.", "known_errors": "Such calculations failed our test of whether they predict a measured selectivity. A kinetic rule, which we fixed beforehand, turned their energies into a call of growth on one surface, on the other, or with no selectivity. It was right for 22 of 50 published cases (44%), where always saying “no selectivity” is right for 25. Of the 25 selective cases it got 6 and had 3 backwards, and it called 9 of the other 25 selective. Where all the functionals agreed it was right for 19 of 38. On 24 further cases it got 11, as does that same guess. This tests the slabs, the energies and that rule together, and says nothing of any one energy's accuracy. The simpler comparisons of rates that are given here weren't tested themselves, and neither they nor the methods' agreement should be read as a forecast of whether or where a film grows. Each surface is one small, ideal patch, which is taken to stay as it is. A rate is that of the most reactive site that was found, however scarce, so a face with few such sites can seem as reactive as one with many. Steps, grain boundaries, dirt, later reactions, the precursor's decomposition in the gas and the growth of nuclei are left out, so a ratio of first steps' rates isn't a film's selectivity. This method's transition states missed our check against measurements: r²SCAN+rVV10 put 18 of 19, mostly of small molecules on silicon and metals, lower against the gas than experiments do, and was off by 0.38 eV on average (76% of their mean size, or 3.7 decades in a rate at 250 °C), and rev-vdW-DF2 by 0.30 eV (59%). A second check judged r²SCAN+rVV10's mean errors by pass marks that we fixed beforehand. Its measurements are mostly of small molecules, and its desorptions mostly of weakly bound ones, near 200 K. The 55 free-energy barriers to desorption from metals were 22% off, mostly too high, which passes, but is no better than guessing one value for all (rev-vdW-DF2 was 30% off, mostly too low, and misses). Without Au and Ag r²SCAN+rVV10's error is 32%, which would miss. The 31 on bare oxides and graphite were 18% off, which passes (rev-vdW-DF2 was 29% off, and misses). The 20 prefactors of desorption were 1.5 decades off, mostly too high, which only just passes, but is no better than guessing one value for all. The 16 free-energy barriers to a first reaction on metals were 26% off, mostly too low, which misses (rev-vdW-DF2 was 26% off, mostly too low, and misses). The 14 free-energy barriers to a layer's decomposition on metals were 51% off, mostly too high, which misses, and is no better than guessing one value for all (rev-vdW-DF2 was 50% off, and misses). The worst was four times too high, in a perfect layer that left its fragments no free site, and 3 more layers gave no value. The 10 chances that a precursor reacts at a collision were 4.2 decades off, too high in 8, which misses, and is no better than guessing one value for all (rev-vdW-DF2 was 4.0 decades off, too high in 8, and misses). About half of those references are our estimates from the dose that saturates a face, whereas the calculation is for its best site. The 12 chances that H₂ or CH₄ reacts at a collision with a metal were 1.6 decades off, too high in 12, which passes (rev-vdW-DF2 was 1.0 decades off, too high in 10, and passes). The 43 full layers' densities were 27% off, which misses. On metals the outcome was right for 42 of 43 molecules that react on heating, and 18 of 27 that leave whole, which misses. Another 5 of its slowest cases hadn't ended. No rate was checked for a precursor of Mo, Ru or Hf, on a native oxide, or for any precursor on a layer.", "definitions": "Energies are electronic ones, in eV, with no zero-point term. A binding energy, a top and a reaction energy count from the surface and the molecule apart, and are negative where they lie lower. A reaction's top is its highest saddle, or what stands in for one, and its products may lie higher still. Its barrier is that top above the whole molecule's bound state, as it's given. No barrier was searched between that state and the gas or a path's start, so the desorption barrier is taken as the binding's size. A reaction's values are those of the site where its path was followed, and its product may lie lower at another. A table of the fastest reaction's rates takes each method's own fastest at each temperature. A star marks what is bound to the surface, and ·H a molecule or ligand that has taken up a hydrogen.", "rates": {"about": "Rates are by transition-state theory, from each named method's energies on r²SCAN+rVV10's structures, with a value for each temperature. The spread is the range of the methods' logarithms. rev-vdW-DF2 and optB88-vdW are close kin, so their agreement shows little. Gases are ideal, with their translation, rigid rotation, symmetry number and spin. Calculated vibrations are r²SCAN+rVV10's harmonic ones, of the whole molecule and of the surface's light atoms that it engages. A small imaginary one counts as real, and any under 50 cm⁻¹ is raised to that. Estimated vibrations come from a rule of ours, which turns a gas's rigid motions into soft vibrations and is fitted to calculated ones, so their prefactors are only typical ones. On 919 calculated states, most of them outside that fit, it misses the free energy's thermal part by 12% on average (about 13-fold in a rate at 280 °C), and by far more with bulky ligands, so it's shifted to match a like calculated state where there is one. Where H₂ meets a precursor's fragment, the estimate for a top or an added product is instead the median of the like calculated ones, which misses those by 7% on average. Every site is taken to cover 0.2 nm², to match the calculated one, to ignore its neighbours and to trap each molecule that strikes it while it's empty. Desorption follows from that by detailed balance. “At once” marks a constant over kT/h, about 10¹³ s⁻¹, where this theory fails and no spread is given. A reaction's rate is how fast an unreacted site is converted for good, if that were its only reaction. A product can fall back until its by-product leaves, or until a further step uses it up, which is assumed to take a second. Only the time that a site spends unreacted is counted, so a rate can exceed that step's. An H atom that splits off an arriving molecule on a metal is assumed not to return. The rate includes the wait for a molecule, so it can't exceed the collisions, and methods that all reach that limit may still differ on the barrier. Tunnelling, other conformers and a weakly bound molecule's free gliding are left out, so the spread isn't the whole error. These are single steps on an ideal face, and not rates of growth.", "celsius": [150, 250, 350], "pressures_Pa": {"precursor": 10, "co-reactant": 100}}, "surfaces": {"Mo(110)": {"is": "bare Mo(110)", "work_function_eV": {"r²SCAN+rVV10": 4.74}}, "TiO₂": {"is": "amorphous TiO₂ with 4.1 OH per nm²", "note": "This is one patch of 1.5 nm² of one glass, whose sites differ from each other and from other patches'. It has a hollow about 5 Å deep. In r²SCAN+rVV10 its three water molecules gain 1.35, 1.05 and 0.44 eV in turn, so the last is too weakly bound to stay even in moist air, and the second would probably desorb in a hot, dry reactor.", "slab's_band_edges_from_the_vacuum_eV": {"r²SCAN+rVV10": {"highest_filled": -7.82, "lowest_empty": -4.6}, "HSE06-D3(BJ)": {"highest_filled": -8.55, "lowest_empty": -4.15}}}}, "co_reactant_on_the_clean_surface": {"Mo(110)": {"cell": "1.12 nm², 64 atoms before the gas, 3×3 k-points and 510 eV", "whole_molecule": {"held_by": "2 bonds between its H and the face's Mo", "shortest_distances_Å": {"its H to the face's Mo": 1.88}, "its_most_stretched_bond": "H–H, by 17%", "bader_charge_of_the_bound_molecule_e": -0.17, "binding_energy_eV": {"r²SCAN+rVV10": -0.5, "rev-vdW-DF2": -0.4, "optB88-vdW": -0.35, "spread": "0.15 eV (30%)"}, "vibrations": "calculated", "desorption": {"log10_prefactor_per_second_at_250_C": 14.5, "log10_rate_constant_per_second": {"r²SCAN+rVV10": [9.2, 10.2, 10.9], "rev-vdW-DF2": [10.3, 11.1, 11.7], "optB88-vdW": [10.9, 11.6, 12.1], "spread": [1.7, 1.4, 1.2]}}}, "fastest_reaction_by_r²SCAN+rVV10_at_250_C": {"equation": "H₂ → H* + H*", "sort": "scission of its H–H bond", "lengths_at_its_top_Å": {"H–H, parting": 1.06}, "bader_charge_of_the_gas's_atoms_at_its_end_e": -0.98, "barrier_eV": {"r²SCAN+rVV10": 0.05, "rev-vdW-DF2": 0.07, "optB88-vdW": 0.08, "spread": "0.03 eV"}, "top_eV": {"r²SCAN+rVV10": -0.45, "rev-vdW-DF2": -0.34, "optB88-vdW": -0.27, "spread": "0.18 eV (40%)"}, "reaction_energy_eV": {"r²SCAN+rVV10": -1.62, "rev-vdW-DF2": -1.41, "optB88-vdW": -1.33, "spread": "0.29 eV (18%)"}, "vibrations": "calculated"}, "log10_rate_of_the_fastest_reaction_per_site_per_second": {"r²SCAN+rVV10": [6.3, 6.2, 6.2], "rev-vdW-DF2": [6.3, 6.2, 6.1], "optB88-vdW": [6.2, 6.2, 6.1], "spread": [0.1, 0.0, 0.1]}}}, "co_reactant_on_what_the_precursor_leaves_at_250_C": {"TiO₂": {"the_fragment": "It's the product of O–H* + Mo(PhEt)₂ → O–Mo(PhEt)(PhEt·H)*. The fragment is taken as given. By r²SCAN+rVV10 at 250 °C and 10 Pa it forms at 10^-1.3 s⁻¹ for each site, and falls back at 10^3.3 s⁻¹. That first reaction has doubts of its own. ·H₂ marks a ligand that has taken up two hydrogens. An atom that is called the face's may be the fragment's.", "cell": "1.46 nm², 154 atoms before the gas, 1×1 k-points and 540 eV", "whole_molecule": {"held_by": "no bond or hydrogen bond, going by distances", "shortest_distances_Å": {"its H to the face's H": 2.49}, "bader_charge_of_the_bound_molecule_e": 0.0, "binding_energy_eV": {"r²SCAN+rVV10": -0.08, "rev-vdW-DF2": -0.09, "optB88-vdW": -0.12, "HSE06-D3(BJ)": -0.12, "spread": "0.04 eV"}, "vibrations": "calculated", "desorption": {"log10_prefactor_per_second_at_250_C": 12.2, "log10_rate_constant_per_second": {"r²SCAN+rVV10": [12.3, 12.3, 12.3], "rev-vdW-DF2": [12.2, 12.2, 12.2], "optB88-vdW": [11.8, 11.9, 12.0], "HSE06-D3(BJ)": [11.9, 12.0, 12.0], "spread": [0.5, 0.4, 0.3]}}}, "fastest_reaction_by_r²SCAN+rVV10_at_250_C": {"equation": "Mo(PhEt)(PhEt·H)* + H₂ → MoH(PhEt)* + PhEt·H₂", "doubts": ["Some of these results are doubtful; see the notes after them."], "sort": "transfer of its hydrogen to the fragment's PhEt·H", "lengths_at_its_top_Å": {"H–H, parting": 0.75, "H–C, forming": 2.81, "Mo–H, forming": 2.79}, "barrier_eV": {"r²SCAN+rVV10": 0.78, "rev-vdW-DF2": 0.84, "optB88-vdW": 0.9}, "top_eV": {"r²SCAN+rVV10": 0.69, "rev-vdW-DF2": 0.75, "optB88-vdW": 0.78, "HSE06-D3(BJ)": 0.73, "spread": "0.09 eV (13%)"}, "reaction_energy_with_the_by_product_in_the_gas_eV": {"r²SCAN+rVV10": 1.37, "rev-vdW-DF2": 1.32, "optB88-vdW": 1.45, "HSE06-D3(BJ)": 1.38, "spread": "0.13 eV (9%)"}, "vibrations": "calculated", "log10_prefactor_per_second_at_250_C": 10.7, "notes_on_the_results": {"doubts": ["Another proposed path, which might be lower, came to nothing in DFT."]}}, "other_reactions": [{"equation": "Mo(PhEt)(PhEt·H)* + H₂ → Mo(PhEt·H)(H₂)* + PhEt, with the co-reactant's H–H bond parted", "doubts": ["Some of these results are doubtful; see the notes after them."], "r²SCAN+rVV10": {"top_eV": 1.09, "reaction_energy_with_the_by_product_in_the_gas_eV": 0.97}, "notes_on_the_results": {"doubts": ["Its saddle is DFT's version of a proposed path's top, and wasn't joined to the reactants and the product, so a higher one may lie on the way.", "The total spin changes on its way, and that crossing wasn't calculated."]}}, {"equation": "Mo(PhEt)(PhEt·H)* + H₂ → MoH(PhEt)(PhEt·H)* + H*, with that H on an atom that held the fragment, and then MoC₁₆H₂₂ leaves to the gas", "doubts": ["Some of these results are doubtful; see the notes after them."], "r²SCAN+rVV10": {"top_eV": 1.21, "reaction_energy_with_the_by_product_in_the_gas_eV": 1.55}, "notes_on_the_results": {"doubts": ["Its by-product was taken away and the rest relaxed. A short scan of any bond that held it met nothing harder than the reaction itself, but no saddle was searched for, so the rate is an upper limit."]}}]}}, "comparison": {"about": "These are calculated steps on ideal slabs, and no forecast of whether or where a film grows, even where the methods agree. A rule that we built on such steps called 22 of 50 published cases of selective deposition rightly (44%), where always saying “no selectivity” gets 25. What follows comes from the same states as the rates above. The precursor's uptake is how often an empty site gains it for at least a second. Where the bound molecule stays that long, every collision is assumed to count, less any that a calculated saddle before that state turns back. Otherwise it's the collisions times the chance of its likeliest reaction that leaves its central atom there. It has a range where a product can fall back or carry that atom off, or where the whole molecule, if it ignored its neighbours, would fill most sites but leaves within a second, as the further step that uses that state up takes a second or no time. Where r²SCAN+rVV10 has a by-product leave within that second, its calculated exit is the further step, and gives no range.", "log10_of_the_precursor's_uptake_on_Mo(110)_over_that_on_TiO₂": {"rev-vdW-DF2": ["0.0 to 6.8", "5.7 to 9.2", "5.8 to 10.9"], "optB88-vdW": [0.0, "0.0 to 4.6", "0.0 to 7.0"]}, "at_250_C": "By r²SCAN+rVV10, on Mo(110) the precursor binds by 4.0 eV and stays, and is assumed to be taken up at every collision, which is an upper limit, as any barrier on its way in is left out. On Mo(110) its bound state already has a bond far longer than in the gas, and so is partly reacted. On TiO₂ the precursor is taken up by reacting (O–H* + Mo(PhEt)₂ → O–Mo(PhEt)(PhEt·H)*), at about 10^-4 s⁻¹, or at about 10^4 s⁻¹ if the whole molecule, which is held as an ion, perhaps only one to a cell, but leaves within a second, is used up at once. On TiO₂ that reaction may have an easier way than the one that is given, so the rate may be too low. On TiO₂ a reaction whose path wasn't found could be faster. Its calculated uptake is left undecided between the two by r²SCAN+rVV10 and optB88-vdW, but at least tenfold faster on Mo(110) by rev-vdW-DF2."}, "run_times": {"about": "Measured hours of all the calculations that this pair draws on, most of which other records share. A card is a GPU.", "programs": ["dft", "dft", "PET-MAD-S 1.6.0", "simple-dftd3 1.7"], "r²SCAN+rVV10": {"core_hours": 1696.02}, "rev-vdW-DF2": {"core_hours": 58.1}, "optB88-vdW": {"core_hours": 52.06}, "HSE06-D3(BJ)": {"core_hours": 119.29, "card_hours": 0.01}, "ωB97M-V": {"core_hours": 7.72}, "searches, and other runs": {"core_hours": 327.55, "card_hours": 0.24}}}